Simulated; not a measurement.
{"formula": "Ca3Pt2P4", "space_group": "C2/m", "property": "electric field gradients and quadrupole couplings", "method": {"name": "r²SCAN", "program": "dft", "known_error": "In our tests on 74 crystals, 83 quadrupole couplings of various elements lay typically 10% from the measured ones, and within 25% four times in five, though small ones can be far off."}, "notes": ["The gradients are for atoms at rest. Vzz is the tensor's principal value of largest size. A coupling is the size of eQVzz/h, for the isotope's tabulated quadrupole moment Q (Stone, IAEA, INDC(NDS)-0833, 2021). A site's number counts its element's sites in the structure's order.", "Spin–orbit coupling is left out, which can move the gradients at and beside Pt. In our tests it moved some heavy elements' by next to nothing, and Bi's in Bi₂Se₃ by over half."], "caution": "Some of these results are doubtful; see the notes after them.", "values": {"sites": {"Ca1": {"Vzz_1e21_V_per_m2": 1.28, "asymmetry": 0.94, "Vzz_axis": "at 13° to its shortest bond (to P)", "isotope": "43Ca", "quadrupole_coupling_size_MHz": 1.27, "highest_NQR_line_MHz": 0.246}, "Ca2": {"Vzz_1e21_V_per_m2": -1.34, "asymmetry": 0.9, "Vzz_axis": "at 19° to its shortest bond (to Pt)", "isotope": "43Ca", "quadrupole_coupling_size_MHz": 1.32, "highest_NQR_line_MHz": 0.258}, "Pt": {"Vzz_1e21_V_per_m2": null}, "P1": {"Vzz_1e21_V_per_m2": 5.7, "asymmetry": 0.18}, "P2": {"Vzz_1e21_V_per_m2": 9.96, "asymmetry": 0.28}}}, "structure": {"cell": {"a": 10.752, "b": 4.127, "c": 7.953, "beta": 98.03}, "sites": [["Ca", "2a", 0, 0, 0], ["Ca", "4i", 0.3329, 0, 0.3302], ["Pt", "4i", 0.391, 0, 0.7189], ["P", "4i", 0.0531, 0, 0.3886], ["P", "4i", 0.2753, 0, 0.9416]], "relaxed_in": "r²SCAN", "starting_structure": "a calculated one from the Alexandria database"}, "ground_state": {"method": "r²SCAN", "program": "dft", "energy_above_hull_meV_per_atom": 41, "magnetic_order": "none"}, "notes_on_the_results": {"notes": ["In 10²¹ V/m², Vzz comes out as +40.5 (asymmetry 0.02) at Pt. That isn't given as a value, since it's what is left of large parts that cancel, on which our codes have disagreed.", "At P1 and P2, a coarser mesh of k-points may change the gradient by up to a quarter, or by 0.04 × 10²¹ V/m² where it is small.", "Where the asymmetry is near 1, Vzz's sign and axis say little."]}, "run_times": {"this_property": ["r²SCAN single point with electric field gradients, 2 runs (9 atoms): 13 s (1,176 k-points) and 20 s (2,400 k-points) on 16 vCPUs (AMD EPYC)."]}}